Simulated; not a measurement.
{"formula": "Sn2BiAs", "space_group": "R-3m", "property": "optical response and colour of a metal", "method": {"name": "r²SCAN+rVV10", "program": "dft", "known_error": "In our tests on 21 metals, its reflectance near 633 nm missed the measured one by 4 percentage points in the median, but by 19 to 28 in copper, TiN and AuAl₂, and in an earlier test by 38 in VN."}, "notes": ["The spectrum is that of independent particles, without local fields or spin–orbit coupling. The free electrons' damping isn't calculated, but taken as 0.1 eV. The transitions between bands are smeared by 0.1 eV, and their lifetimes, which would smooth peaks and dips, are left out.", "A reflectance is a flat surface's at normal incidence, and the colour is that of its mirror reflection in daylight. They and ε are means over polarisations. The film is free-standing and has that mean ε, and the sunlight is AM1.5G. The sphere is far smaller than the wavelength, and a value for a range is a mean over photon energy.", "The lowest plasmon is taken as the first energy at which ε₁ rises through zero with an ε₂ under 2, or under 5 if that zero is sharp. The strongest peak of energy loss can lie far higher. Over 8 eV ε₁ often grazes zero, so the plasmon can be many eV wide, and another zero could have counted. Its energy hasn't been tested against measurement."], "values": {"unscreened_plasma_energy_of_free_electrons_eV": 8.57, "least_unscreened_plasma_energy_over_polarisations_eV": 8.26, "polarisation_of_plasmon_and_onset": "none, as they are those of the mean ε", "lowest_plasmon_eV": 14.94, "interband_onset_eV": null, "reflectance_percent": {"450 nm": 85, "550 nm": 86, "633 nm": 85, "650 nm": 85}, "permittivity_at_633_nm": {"ε1": -36, "ε2": 21}, "interband_ε2": {"0.5 eV": 57, "0.75 eV": 42, "1 eV": 65, "1.25 eV": 72, "1.5 eV": 39, "2 eV": 19, "3 eV": 5.7, "5 eV": 2.4}, "plasmonic_quality_−ε1/ε2_at_633_nm": 1.7, "colour_CIELAB": {"L*": 94, "a*": 0, "b*": 1, "C*": 1}, "sunlight_absorbed_by_an_opaque_piece_percent": 15, "daylight_through_a_10_nm_film_percent": 15, "width_of_hyperbolic_range_eV": 0.0, "absorption_of_a_small_sphere_in_water_um2_per_um3": {"400 to 700 nm": 5.9, "700 to 1350 nm": 1.4}, "mean_interband_ε2_from_800_to_2500_nm": 56}, "structure": {"cell": {"a": 4.21, "c": 21.19}, "sites": [["Sn", "6c", 0, 0, 0.2413], ["Bi", "3a", 0, 0, 0], ["As", "3b", 0, 0, 0.5]], "relaxed_in": "r²SCAN+rVV10", "starting_structure": "a calculated one from the Alexandria database"}, "ground_state": {"method": "r²SCAN+rVV10", "program": "dft", "energy_above_hull_meV_per_atom": 80, "magnetic_order": "none"}, "notes_on_the_results": {"notes": ["The free electrons' plasma energy is 8.57 eV (8.7 across c and 8.3 along c). With the transitions between bands, the lowest plasmon lies at 14.94 eV, where the mean ε₁ rises through zero and ε₂, with the free electrons' part, is 0.27.", "Up to 8 eV, the mean ε₂ of the transitions between bands has local peaks of 79 at 1.2 eV and 5.7 at 6.5 eV. It is already over 1 at 0.3 eV, the lowest energy that is looked at, so no onset is given. A clear window, in which it stays under 1 just above the plasmon, is looked for only where the plasmon lies under 5 eV.", "Between 0.5 and 5 eV, a small sphere of it in water absorbs with its most prominent peak at 4.93 eV, where its cross-section for each volume is 217 μm² per μm³ and ε is −3.7 + 1.9i for the polarisation that absorbs most. The sphere's plasmon needs ε₁ near −3.5 and a small ε₂."]}, "run_times": {"this_property": ["r²SCAN+rVV10 single point with independent-particle optics (4 atoms, 500 k-points, 61 bands, k·p interpolation between the k-points): 67 s on 4 vCPUs (Intel Xeon)."]}}